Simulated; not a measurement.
{"material": "amorphous Zr₀.₆Y₀.₄O₁.₈ on 4H-SiC", "family": "amorphous insulators on GaN and silicon carbide", "design": {"channel": "4H-SiC", "host": "Zr", "guest": "Y", "share": 0.4, "nitrogen": 0}, "what": "one cell of amorphous Zr₀.₆Y₀.₄O₁.₈", "formula": "Y14Zr21O63", "method": "Quenched from the melt with the learned potential PET-MAD, which also gave the vibrations, and relaxed with its cell in r²SCAN (our DFT code). The gap with vibrations is from one snapshot, so its difference from the gap at rest is noisy. A gap is at Γ. It passes over one filled level for every 20 anions, and up to as many empty ones that are spread over fewer than ten atoms. The optical permittivity is from r²SCAN in VASP.", "check_against_measurements": {"summary": "Barriers for holes were compared with 18 photoemission values from three groups, mostly of simple oxides on GaN. A change of insulator within one group's values was 0.63 eV off, against 1.03 eV for predicting no change, but among the metal oxides alone it was hardly better than predicting no change. Barriers for electrons failed the same check (1.6 eV off, no better than no change), and oxynitrides, the interface's own dipole and the other properties are unchecked.", "properties": {"barrier for holes": {"bar": "missed, with an error in a change of 0.63 eV, where 0.5 was allowed and predicting no change gives 1.03", "least_change_taken_as_resolved": "0.65 eV"}}, "failed": {"barrier for electrons": "an error in a change of 1.63 eV, against a bar of 0.50 and 1.60 for predicting no change"}}, "known_limit": "Against 12 measured cases on GaN and SiC, ten of this method's conduction edges were within about 0.8 eV, as often high as low. MgO's was about 3 eV too low, and that of an oxide of Al and Ti 1.5 eV too high. So a change in the barrier for electrons between insulators was no better than predicting none.", "caveats": ["By our own rule, a cell is partly crystallised if its cations' strongest Bragg peak is over half a perfect crystal's. Glassy ones have 0.15 to 0.4 of it, and some lie between.", "The hybrid's gaps of these glasses can miss those of real films by about 2 eV either way. Silica's is 9.9 eV against a measured 8.9 (Afanas'ev and Stesmans, 2000), and MgO's barriers on GaN are 2.3 eV for holes and 0.1 for electrons, against a measured 1.2 and 2.8 (Supardan and colleagues, 2019)."], "quench_ps": 13.8, "partly_crystallised": false, "density_g_cm3": 5.204, "optical_permittivity_zz": 4.247, "gap_ev": {"r2scan": 4.292, "hse06": 5.358, "dielectric_dependent_pbe0": 5.982, "dielectric_dependent_pbe0_with_vibrations": 5.514}, "cations": {"Y": {"anions_around": 6.571, "median_bond_angstrom": 2.278}, "Zr": {"anions_around": 6.429, "median_bond_angstrom": 2.138}}, "largest_force_left_ev_angstrom": 0.033, "structure_from_learned_potential": {"lattice_angstrom": [[10.982, 0.0, 0.0], [0.0, 10.982, 0.0], [0.0, 0.0, 10.982]], "sites_fractional": [["Y", 0.3599, 0.207, 0.6642], ["O", 0.6739, 0.7192, 0.5628], ["O", 0.3892, 0.4974, 0.9547], ["O", 0.8317, 0.7175, 0.0607], ["Y", 0.4786, 0.9129, 0.9001], ["Zr", 0.9658, 0.5044, 0.4236], ["Zr", 0.7095, 0.8948, 0.6663], ["Zr", 0.9207, 0.4029, 0.0074], ["O", 0.0615, 0.3253, 0.8703], ["O", 0.5334, 0.2038, 0.2017], ["O", 0.8016, 0.2647, 0.7106], ["Zr", 0.4523, 0.9735, 0.4974], ["O", 0.3423, 0.3925, 0.2454], ["O", 0.5595, 0.3577, 0.3859], ["O", 0.0635, 0.8874, 0.7098], ["Zr", 0.4012, 0.2282, 0.3521], ["Zr", 0.6402, 0.059, 0.1352], ["O", 0.2851, 0.8263, 0.8706], ["Y", 0.2416, 0.4955, 0.604], ["Zr", 0.4605, 0.8162, 0.1964], ["O", 0.1258, 0.5362, 0.7647], ["O", 0.2918, 0.3094, 0.5025], ["O", 0.0513, 0.8299, 0.0533], ["O", 0.8191, 0.7708, 0.7631], ["Zr", 0.6931, 0.7855, 0.3812], ["Y", 0.6573, 0.321, 0.5609], ["O", 0.069, 0.3882, 0.5538], ["O", 0.4067, 0.0188, 0.6819], ["Zr", 0.1516, 0.1685, 0.9306], ["Y", 0.2257, 0.697, 0.3604], ["Y", 0.6653, 0.6141, 0.0581], ["O", 0.3773, 0.0323, 0.3405], ["O", 0.9939, 0.0626, 0.922], ["O", 0.0247, 0.271, 0.103], ["Y", 0.9553, 0.7386, 0.2157], ["Y", 0.958, 0.0683, 0.7026], ["O", 0.7615, 0.025, 0.7844], ["Zr", 0.2122, 0.4644, 0.9029], ["O", 0.326, 0.8305, 0.5827], ["O", 0.5463, 0.2721, 0.7233], ["Y", 0.89, 0.8609, 0.9388], ["O", 0.3678, 0.591, 0.4739], ["O", 0.368, 0.6574, 0.2167], ["O", 0.7984, 0.3865, 0.4111], ["O", 0.1581, 0.1284, 0.7314], ["Zr", 0.1781, 0.0025, 0.3145], ["Zr", 0.4671, 0.7043, 0.598], ["O", 0.7739, 0.1651, 0.234], ["O", 0.1082, 0.6184, 0.5085], ["O", 0.4034, 0.9497, 0.0829], ["O", 0.2513, 0.3026, 0.0257], ["O", 0.4907, 0.1632, 0.5033], ["Zr", 0.1559, 0.383, 0.1944], ["O", 0.8685, 0.9305, 0.5687], ["Zr", 0.7498, 0.6019, 0.7263], ["Y", 0.4792, 0.534, 0.3159], ["O", 0.3929, 0.5905, 0.7133], ["O", 0.4894, 0.8008, 0.4151], ["O", 0.9532, 0.1631, 0.5279], ["O", 0.819, 0.2408, 0.9871], ["O", 0.0367, 0.3515, 0.3306], ["O", 0.8209, 0.4549, 0.1501], ["O", 0.8866, 0.5549, 0.6087], ["O", 0.0846, 0.5729, 0.2755], ["O", 0.3153, 0.3681, 0.7684], ["Zr", 0.6908, 0.208, 0.8543], ["O", 0.0917, 0.4904, 0.0477], ["Y", 0.4478, 0.337, 0.0682], ["Y", 0.9885, 0.7675, 0.5616], ["O", 0.5493, 0.7781, 0.0364], ["Y", 0.9636, 0.4013, 0.7163], ["O", 0.2161, 0.2042, 0.2954], ["Zr", 0.1114, 0.2324, 0.4589], ["O", 0.6151, 0.494, 0.6433], ["O", 0.6451, 0.9653, 0.5011], ["O", 0.5842, 0.4523, 0.1625], ["Zr", 0.5002, 0.4565, 0.803], ["O", 0.8518, 0.4953, 0.859], ["O", 0.0024, 0.0725, 0.2877], ["Zr", 0.239, 0.9372, 0.7281], ["O", 0.2837, 0.0441, 0.8993], ["O", 0.8332, 0.876, 0.3101], ["O", 0.6066, 0.9285, 0.251], ["O", 0.1931, 0.0622, 0.4908], ["O", 0.5922, 0.3465, 0.9322], ["O", 0.8676, 0.6594, 0.3875], ["O", 0.1439, 0.059, 0.1013], ["Y", 0.844, 0.0476, 0.404], ["O", 0.8032, 0.9902, 0.0677], ["O", 0.0856, 0.8443, 0.3895], ["Zr", 0.2211, 0.9047, 0.0356], ["O", 0.6204, 0.6756, 0.2582], ["O", 0.6214, 0.5897, 0.8601], ["Zr", 0.7085, 0.3458, 0.2557], ["O", 0.5858, 0.0819, 0.957], ["O", 0.2508, 0.8545, 0.2207], ["Zr", 0.9414, 0.1079, 0.1114], ["O", 0.5463, 0.8283, 0.7253]]}, "structure_after_r2scan": {"lattice_angstrom": [[10.718, -0.128, -0.111], [-0.128, 11.263, 0.027], [-0.111, 0.027, 11.021]], "sites_fractional": [["Y", 0.3496, 0.2067, 0.6577], ["O", 0.6647, 0.7177, 0.5671], ["O", 0.3946, 0.4907, 0.9511], ["O", 0.8253, 0.7207, 0.0597], ["Y", 0.4865, 0.9061, 0.9049], ["Zr", 0.9669, 0.5161, 0.4185], ["Zr", 0.712, 0.8891, 0.6688], ["Zr", 0.9207, 0.3937, 0.0017], ["O", 0.0603, 0.317, 0.8638], ["O", 0.5312, 0.2056, 0.2012], ["O", 0.8044, 0.2511, 0.7116], ["Zr", 0.4499, 0.9777, 0.5017], ["O", 0.3487, 0.3905, 0.2386], ["O", 0.5605, 0.3563, 0.3854], ["O", 0.0632, 0.892, 0.7118], ["Zr", 0.403, 0.2308, 0.3533], ["Zr", 0.6174, 0.0543, 0.136], ["O", 0.2913, 0.829, 0.8801], ["Y", 0.2439, 0.4936, 0.5983], ["Zr", 0.4655, 0.8115, 0.2018], ["O", 0.1278, 0.5263, 0.7607], ["O", 0.2923, 0.3131, 0.4946], ["O", 0.0519, 0.8308, 0.0514], ["O", 0.8231, 0.7686, 0.7633], ["Zr", 0.6934, 0.7852, 0.3863], ["Y", 0.6587, 0.3135, 0.5609], ["O", 0.0667, 0.3895, 0.544], ["O", 0.4025, 0.0246, 0.6826], ["Zr", 0.1458, 0.163, 0.9354], ["Y", 0.2287, 0.7054, 0.3613], ["Y", 0.6592, 0.6132, 0.0549], ["O", 0.3765, 0.0391, 0.3442], ["O", 0.9864, 0.0583, 0.9277], ["O", 0.0304, 0.2586, 0.0922], ["Y", 0.9502, 0.748, 0.2174], ["Y", 0.9551, 0.0719, 0.7015], ["O", 0.7616, 0.0142, 0.7889], ["Zr", 0.2144, 0.453, 0.8972], ["O", 0.3185, 0.8345, 0.5872], ["O", 0.5443, 0.2685, 0.7237], ["Y", 0.8839, 0.8655, 0.9396], ["O", 0.37, 0.5935, 0.4719], ["O", 0.3651, 0.6564, 0.2209], ["O", 0.8035, 0.3885, 0.4083], ["O", 0.1592, 0.1254, 0.7405], ["Zr", 0.1781, 0.0086, 0.3146], ["Zr", 0.4606, 0.7128, 0.5982], ["O", 0.769, 0.1641, 0.2342], ["O", 0.1105, 0.6241, 0.5102], ["O", 0.4328, 0.9593, 0.0931], ["O", 0.259, 0.2933, 0.0191], ["O", 0.4951, 0.1647, 0.5055], ["Zr", 0.1649, 0.3661, 0.1838], ["O", 0.8703, 0.9325, 0.569], ["Zr", 0.7573, 0.5987, 0.7261], ["Y", 0.4788, 0.531, 0.3162], ["O", 0.4005, 0.5884, 0.7085], ["O", 0.4794, 0.8073, 0.4167], ["O", 0.9456, 0.1678, 0.5268], ["O", 0.8162, 0.2344, 0.9893], ["O", 0.0449, 0.3678, 0.3189], ["O", 0.8284, 0.4441, 0.1458], ["O", 0.8887, 0.5528, 0.6066], ["O", 0.0692, 0.6014, 0.2788], ["O", 0.3186, 0.3688, 0.7585], ["Zr", 0.6848, 0.2048, 0.8527], ["O", 0.098, 0.4776, 0.0457], ["Y", 0.4565, 0.3368, 0.0648], ["Y", 0.9958, 0.777, 0.5572], ["O", 0.5424, 0.7699, 0.0374], ["Y", 0.9626, 0.3963, 0.7078], ["O", 0.2163, 0.2064, 0.2866], ["Zr", 0.1002, 0.2377, 0.4449], ["O", 0.6278, 0.48, 0.6478], ["O", 0.643, 0.9648, 0.5065], ["O", 0.5889, 0.4551, 0.1656], ["Zr", 0.5049, 0.4523, 0.7969], ["O", 0.8559, 0.4862, 0.8535], ["O", 0.9994, 0.0872, 0.2967], ["Zr", 0.2401, 0.9394, 0.7399], ["O", 0.2782, 0.0388, 0.9128], ["O", 0.8374, 0.8784, 0.3189], ["O", 0.6119, 0.927, 0.2605], ["O", 0.1917, 0.0801, 0.4885], ["O", 0.601, 0.3489, 0.9295], ["O", 0.8588, 0.667, 0.3939], ["O", 0.1401, 0.0504, 0.1131], ["Y", 0.8328, 0.0479, 0.4047], ["O", 0.7899, 0.9873, 0.0726], ["O", 0.0914, 0.8539, 0.3888], ["Zr", 0.2227, 0.9061, 0.0436], ["O", 0.6172, 0.6798, 0.2609], ["O", 0.6252, 0.5898, 0.857], ["Zr", 0.7127, 0.3433, 0.2549], ["O", 0.5808, 0.0852, 0.9519], ["O", 0.2623, 0.8603, 0.2218], ["Zr", 0.9285, 0.1074, 0.1156], ["O", 0.5415, 0.8347, 0.7263]]}, "run_times": ["r²SCAN and HSE06 on the channel's crystal in our DFT code (8 atoms): 8 s on 16 vCPUs (Intel Xeon).", "melt, quench and vibrations of the glass with PET-MAD, 6 runs (98 atoms): 1,517 to 1,562 s each on 4 vCPUs (AMD EPYC).", "r²SCAN relaxation of the glass in our DFT code, 6 runs (98 atoms): 111 to 409 s each on 16 vCPUs (AMD EPYC).", "levels of the glass in our DFT code, once with HSE06 and twice with dielectric-dependent PBE0, 6 runs (98 atoms): 197 to 481 s each on 16 vCPUs (AMD EPYC, Intel Xeon).", "melt and quench of the insulator on the channel with PET-MAD, 10 runs (278 atoms): 1,093 to 1,462 s each on 16 vCPUs (AMD EPYC).", "r²SCAN relaxation of the stack in our DFT code, 10 runs (374 atoms): 188 to 637 s each on 16 vCPUs (AMD EPYC, Intel Xeon)."]}